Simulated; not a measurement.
{"formula": "GdO(OH)", "space_group": "P2_1/m", "property": "refractive index and optical absorption", "method": {"name": "r²SCAN by independent particles, moved to HSE06's gap, without excitons, local fields, phonons or spin–orbit coupling", "program": "dft", "known_error": "We have no test on magnets, and in our tests on 54 other crystals with direct gaps over 1.2 eV, it missed the refractive index measured below the gap by 3% on average."}, "notes": ["In a magnet one shift for all transitions is crude, and those within an ion's own shell, which colour many such crystals, are missing. r²SCAN misplaces the f levels of Gd, so the transitions from or to them are unreliable.", "The remaining notes are on the crystal's structure and ground state.", "The gap in r²SCAN is typically 20 to 30% too narrow, by our tests.", "r²SCAN can choose the wrong magnetic order, or give one to a crystal that really has none."], "values": {"refractive_index_at_long_wavelengths": 1.88, "electronic_permittivity": 3.53, "refractive_index_at_589_nm": 1.91, "refractive_index_at_589_nm_by_polarisation": {"perpendicular to the ab plane": 1.87, "along b": 1.92, "along a": 1.93}, "birefringence_at_long_wavelengths": 0.05, "birefringence_at_589_nm": 0.053, "abbe_number": 47, "onset_of_direct_absorption_at_1_per_μm_eV": 5.97, "onset_above_band_gap_eV": 0.47, "onset_of_direct_absorption_at_10_per_μm_eV": 6.2, "direct_absorption_at_589_nm_per_μm": 0, "efficiency_of_an_ideal_solar_cell_0.5_μm_thick_by_direct_absorption_percent": 0.0}, "structure": {"cell": {"a": 4.343, "b": 3.711, "c": 6.082, "beta": 108.72}, "sites": [["Gd", "2e", 0.1672, 0.25, 0.3099], ["O", "2e", 0.7357, 0.25, 0.4528], ["O", "2e", 0.7469, 0.25, 0.9385], ["H", "2e", 0.5199, 0.25, 0.9244]], "relaxed_in": "r²SCAN", "starting_structure": "a calculated one from the Materials Project"}, "ground_state": {"method": "r²SCAN", "program": "dft", "energy_above_hull_meV_per_atom": 0, "magnetic_order": "antiferromagnetic"}, "notes_on_the_results": {"notes": ["Every transition is moved up by 1.15 eV, which makes the least direct gap 5.59 eV, as in HSE06. The band gap in HSE06 is 5.50 eV, and without phonons nothing is absorbed between the two.", "The transition across r²SCAN's least direct gap, at Γ, is weak: its Kane energy 2|p|²/m is 0.40 eV, as a mean over polarisations. The first transition at that point whose mean Kane energy is 1 eV or more lies 0.39 eV higher.", "Direct absorption that is under 1 per μm, but can still matter in a thick piece, begins at the least direct gap of 5.59 eV.", "Some polarisation reaches 1 per μm at 5.68 eV, and at 6.13 eV all of them do, a spread of 0.45 eV. The first polarisation lies at 8° from a and the last along c, 81° apart.", "Up to 13 eV, the mean ε₂, smoothed by 0.1 eV, has peaks of 4.1 at 9.8 eV and 5.5 at 11.8 eV.", "The onsets share the error of HSE06's gap. In our tests on crystals other than halides to which it gave 4 to 6 eV, HSE06 missed 14 measured band gaps by 0.4 eV on average, nearly always too narrow, and 28 edges of absorption by as much, either way."]}, "run_times": {"this_property": ["HSE06 single point with band energies (8 atoms, 75 k-points, bands at 9 k-points, spin-polarised): 23 s on 16 vCPUs (AMD EPYC).", "r²SCAN single point with independent-particle optics (8 atoms, 400 k-points, 200-point k-mesh for the optics, 77 bands, k·p interpolation between the k-points, spin-polarised): 91 s on 4 vCPUs (AMD EPYC).", "r²SCAN single point with independent-particle optics (8 atoms, 400 k-points, 1 k-point for the optics, 38 empty bands, spin-polarised): 1.9 min on 4 vCPUs (AMD EPYC).", "Together these used 20 vCPU-minutes."]}}